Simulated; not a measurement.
{"formula": "Al2O3", "space_group": "Pbcn", "property": "point defect", "of": {"defect": "Ti on Al's site"}, "method": {"name": "HSE06 supercell at one k-point, with the atoms held where r²SCAN left them after a search in PBEsol, and corrected for its size", "program": "VASP 6.6.1, with our DFT code for the band gap and the permittivities, and pydefect 0.10.1 for the correction", "known_error": "Twenty donors' levels were 0.13 eV from measured ones on average, but the eight deeper than 0.1 eV were 0.3 off and the worst 1.2."}, "notes": ["Charges from +1 to −3 were calculated, in a supercell of 80 atoms whose images lie 9.6 Å apart. There, at one mean-value k-point, away from Γ, VASP relaxed 22 defect structures with PBEsol, and then, with r²SCAN, the best at each charge that the defect held. A relaxation stops, often at its first step in the second functional, once it is predicted to gain under 4 meV more in the first or 8 meV in the second, and that gain is counted. One that runs out of steps may have up to 50 meV left. The size correction (after Kumagai and Oba) uses a static permittivity of 9.9 to 13.8 by axis.", "Where Ti has a partly filled d or f shell, its levels are less sure, since its structures and spins come from semilocal functionals, and a hybrid too can misplace such a shell.", "Each charge's spin was chosen at a k-point that splits degenerate levels, and in PBEsol unless another came close there, so a higher one may be the true one. Only the nearest neighbours are listed, so longer bonds may be left out.", "The remaining notes are on the crystal's structure and ground state.", "The gap in r²SCAN is typically 20 to 30% too narrow, by our tests."], "caution": "Some of these results are doubtful; see the notes after them.", "values": {"host_band_gap_eV": 7.49, "stable_charges": [1, 0, -1], "transition_levels": [{"charges": "+1/0", "above_valence_band_eV": 3.71, "below_conduction_band_eV": 3.78}, {"charges": "0/-1", "above_valence_band_eV": 6.07, "below_conduction_band_eV": 1.42}]}, "structure": {"cell": {"a": 7.018, "b": 4.798, "c": 4.939}, "sites": [["Al", "8d", 0.1093, 0.2479, 0.031], ["O", "4c", 0, 0.9501, 0.25], ["O", "8d", 0.1541, 0.393, 0.3981]], "relaxed_in": "r²SCAN", "starting_structure": "a calculated one from the Materials Project"}, "ground_state": {"method": "r²SCAN", "program": "our DFT code", "energy_above_hull_meV_per_atom": 101, "magnetic_order": "none"}, "notes_on_the_results": {"notes": ["VASP then ran HSE06 on three of the defect's structures and on the perfect cell, with the atoms held. Those are the states that were stable in r²SCAN or might become so, with any other spin that lay lowest in PBEsol but that neither of the two could hold, and the hybrid hasn't tested any other charge. The valence-band top is the perfect cell's highest level, moved by r²SCAN's step from its k-point to the true top, and the gap of 7.5 eV is HSE06's by our DFT code.", "As the Fermi level rises through the gap, the defect's charge goes from +1 to 0, then −1. (+1/0) lies 3.71 eV above the valence-band top and 3.78 eV below the conduction-band bottom. (0/−1) lies 6.07 eV above the valence-band top and 1.42 eV below the conduction-band bottom.", "Counting from the valence-band top, the study from r²SCAN's energies, in the same gap, has (+1/0) at 4.18 eV; (0/−1) at 6.26 eV.", "At a charge of +1, it has 6 O at 1.90 to 2.12 Å, where Al had 6 O at 1.85 to 2.01 Å. At a charge of 0, with one unpaired electron and 97% of the atoms' spin on one Ti, it has 6 O at 1.96 to 2.14 Å, where Al had 6 O at 1.85 to 2.01 Å. At a charge of −1, with two unpaired electrons and 97% of the atoms' spin on one Ti, it has 6 O at 2.04 to 2.18 Å, where Al had 6 O at 1.85 to 2.01 Å.", "HSE06 often makes so wide a gap too narrow, by a few tenths of an eV or, in the widest, by over 2 eV, so levels may lie further from one edge or both than is given, and one just inside the true gap may be missed.", "The remaining notes are on the crystal's structure and ground state.", "The crystal lies 101 meV per atom above another structure of this formula, a measured one (COD 2300448) in space group R-3c."]}, "run_times": {"this_property": ["Our DFT code, r²SCAN single point (20 atoms, 72 k-points): 9 s on 4 vCPUs (Intel Xeon Platinum 8375C).", "Our DFT code, HSE06 single point (20 atoms, 32 k-points): 9 s on 16 vCPUs (AMD EPYC).", "Our DFT code, r²SCAN single point with band energies (20 atoms, 96 k-points, bands at 4 k-points): 6 s on 16 vCPUs (AMD EPYC).", "Our DFT code, r²SCAN DFPT Γ-point phonons, permittivity and Born charges with their ground state (20 atoms, 72 k-points, further k-points of its own for the field's response): 20 s on 16 vCPUs (AMD EPYC).", "pydefect, finite-size charge corrections, 26 runs: 2 to 3 s each on 4 vCPUs (AMD EPYC), summing to 72 s.", "Its runs, timed or not, include those on the perfect crystal, and the semilocal search for the defect's structures."]}}